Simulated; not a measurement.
{"formula": "Sr2ZnGa4Al3", "space_group": "P-4m2", "property": "electric field gradients and quadrupole couplings", "method": {"name": "r²SCAN", "program": "dft", "known_error": "In our tests on 74 crystals, 83 quadrupole couplings of various elements lay typically 10% from the measured ones, and within 25% four times in five, though small ones can be far off."}, "notes": ["The gradients are for atoms at rest. Vzz is the tensor's principal value of largest size. A coupling is the size of eQVzz/h, for the isotope's tabulated quadrupole moment Q (Stone, IAEA, INDC(NDS)-0833, 2021). A site's number counts its element's sites in the structure's order."], "caution": "Some of these results are doubtful; see the notes after them.", "structure": {"cell": {"a": 4.371, "c": 10.963}, "sites": [["Sr", "2g", 0, 0.5, 0.25], ["Zn", "1a", 0, 0, 0], ["Ga", "1c", 0.5, 0.5, 0.5], ["Ga", "1d", 0, 0, 0.5], ["Ga", "2g", 0, 0.5, 0.8663], ["Al", "1b", 0.5, 0.5, 0], ["Al", "2g", 0, 0.5, 0.6331]], "relaxed_in": "r²SCAN", "starting_structure": "a calculated one from the Alexandria database"}, "values": {"sites": {"Sr": {"Vzz_1e21_V_per_m2": 1.98, "asymmetry": 0.28, "isotope": "87Sr", "quadrupole_coupling_size_MHz": 14.6, "highest_NQR_line_MHz": 2.42}, "Zn": {"Vzz_1e21_V_per_m2": -2.97, "asymmetry": 0.0, "isotope": "67Zn", "quadrupole_coupling_size_MHz": 8.76, "highest_NQR_line_MHz": 2.63}, "Ga1": {"Vzz_1e21_V_per_m2": -7.16, "asymmetry": 0.0, "isotope": "69Ga", "quadrupole_coupling_size_MHz": 29.6, "highest_NQR_line_MHz": 14.8}, "Ga2": {"Vzz_1e21_V_per_m2": -7.54, "asymmetry": 0.0, "isotope": "69Ga", "quadrupole_coupling_size_MHz": 31.2, "highest_NQR_line_MHz": 15.6}, "Ga3": {"Vzz_1e21_V_per_m2": -2.0, "asymmetry": 0.79, "isotope": "69Ga", "quadrupole_coupling_size_MHz": 8.28, "highest_NQR_line_MHz": 4.54}, "Al1": {"Vzz_1e21_V_per_m2": -1.64, "asymmetry": 0.0, "Vzz_axis": "along c", "isotope": "27Al", "quadrupole_coupling_size_MHz": 5.8, "highest_NQR_line_MHz": 1.74}, "Al2": {"Vzz_1e21_V_per_m2": -0.98, "asymmetry": 0.1, "Vzz_axis": "along c (towards a neighbouring Ga)", "isotope": "27Al", "quadrupole_coupling_size_MHz": 3.48, "highest_NQR_line_MHz": 1.04}}}, "ground_state": {"method": "r²SCAN", "program": "dft", "energy_above_hull_meV_per_atom": 31, "magnetic_order": "none"}, "notes_on_the_results": {"notes": ["By Löwdin's projections, Al1's p orbital along the axis of Vzz holds 0.75 electrons, and the two across it 0.72 each on average; Al2's p orbital along the axis of Vzz holds 0.71 electrons, and the two across it 0.69 each on average. These counts move charge from anions to cations, so they compare only between sites with like neighbours, and to about 0.03 electron. In our tests an imbalance of under 0.2 electron followed the gradient poorly.", "At Sr, Zn, Ga1, Ga2 and Ga3, a coarser mesh of k-points may change the gradient by up to a quarter, or by 0.04 × 10²¹ V/m² where it is small."]}, "run_times": {"this_property": ["r²SCAN single point with electric field gradients, 2 runs (10 atoms): 13 s (968 k-points) and 21 s (1,960 k-points) on 16 vCPUs (AMD EPYC).", "r²SCAN single point (10 atoms, 384 k-points): 26 s on 4 vCPUs (AMD EPYC).", "Together these used 11 vCPU-minutes."]}}